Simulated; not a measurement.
{"formula": "NbFe4Co", "space_group": "F-43m", "property": "electric field gradients and quadrupole couplings", "method": {"name": "r²SCAN", "program": "dft", "known_error": "In our tests on 74 crystals, none a known magnet or with a U, 83 quadrupole couplings lay typically 10% from the measured ones, but small ones can be far off, and in four salts with nearly degenerate d orbitals Fe's Mössbauer splittings were mostly 1.6 to 3 times too large."}, "notes": ["The gradients are for atoms at rest. Vzz is the tensor's principal value of largest size.", "The gradients are those of the magnetic state, whose order, uneven filling of the orbitals or slight distortion can give a site a gradient or an asymmetry that the structure's symmetry forbids. Where it makes a site's atoms differ, the largest is given.", "The remaining notes are on the crystal's structure and ground state.", "r²SCAN puts the magnetic metals Cr, Fe and Co too low in energy beside many of their compounds, so one that has been made can seem unstable, most of all where that element is among its competing phases.", "r²SCAN can give a metal moments that are too large, or that the real one lacks, and can choose the wrong order."], "values": {"sites": {"Nb": {"Vzz_1e21_V_per_m2": 0.0}, "Fe": {"Vzz_1e21_V_per_m2": -5.93, "asymmetry": 0.0, "Vzz_axis": "along ⟨111⟩"}, "Co": {"Vzz_1e21_V_per_m2": 0.0}}}, "structure": {"cell": {"a": 6.713}, "sites": [["Nb", "4a", 0, 0, 0], ["Fe", "16e", 0.6248, 0.6248, 0.6248], ["Co", "4c", 0.25, 0.25, 0.25]], "relaxed_in": "r²SCAN", "starting_structure": "a calculated one from the Alexandria database"}, "ground_state": {"method": "r²SCAN", "program": "dft", "energy_above_hull_meV_per_atom": 155, "magnetic_order": "ferrimagnetic"}, "notes_on_the_results": {"notes": ["Among the atoms of Fe, Vzz lies along 4 different directions.", "By Löwdin's projections, Fe's d orbitals hold 6.81 electrons, and dxy + dx²−y² − (dxz + dyz)/2 − dz² is −0.09, with z along the axis of Vzz. These counts move charge from anions to cations, so they compare only between sites with like neighbours, and to about 0.03 electron. A positive imbalance makes Vzz more positive, but uneven p orbitals, which aren't counted, often outweigh it."]}, "run_times": {"this_property": ["r²SCAN single point with electric field gradients, 2 runs (6 atoms, spin-polarised): 2.5 min (14×14×14 k-mesh) and 3.8 min (17×17×17 k-mesh) on 4 vCPUs (Intel Xeon).", "r²SCAN single point (6 atoms, 11×11×11 k-mesh, spin-polarised): 1.8 min on 4 vCPUs (Intel Xeon).", "Together these used 33 vCPU-minutes."]}}